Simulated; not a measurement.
{"material": "amorphous Al₅₁Si₂₅Zr₂₄ oxide", "nominal_atomic_percent": {"Al": 18.58, "O": 63.57, "Si": 9.11, "Zr": 8.74}, "how_its_cells_were_made": "The learned potential PET-MAD-S 1.6 cooled 6 melts of about 99 atoms (starting temperature 3300 to 4300 K) at 73 to 95 K/ps, with its pressure corrected to DFT's, to 45% of their starting temperature, and then to 300 K in a few ps. VASP, in r²SCAN+rVV10 without spin, then relaxed each glass's atoms and volume at 0 K. Springs kept the hot anions from pairing. So fast a quench leaves more disorder than a real glass has, and the composition may really crystallise or unmix.", "cells": 6, "density": {"method": "The volume that VASP's r²SCAN+rVV10 gave after the learned potential's quench.", "known_error": "It was 4% from the measured density (root mean square) in 45 oxide glasses and dense films.", "g_per_cm3": 3.52}, "thermal_conductivity": {"method": "Calculated by the harmonic theory of Allen and Feldman, in r²SCAN+rVV10 without spin, by our plane-wave PAW DFT code. That relaxed each cell's atoms again at its volume, to 0.003 eV/Å, and found its force constants by perturbation theory, at 500 eV and Γ. They were interpolated to 4×4×4 wavevectors, with the long-ranged forces of the Born charges. A mode's diffusivity sums its couplings to the others by the heat flux, and we gave that sum's delta function a Gaussian's standard deviation of 1.4 to 1.5 meV, which is four spacings of the lower half of the modes. The modes have Bose–Einstein statistics, and the structure is frozen at every temperature. Anharmonicity, the long free paths of sound waves, any electrons' heat and a film's interfaces are left out.", "known_error": "It usually reads low, and it failed its check on films. For about 55 bulk oxide glasses at room temperature, it gave a median 0.8 of the measured value, and 0.65 to 1.1 for eight in ten. About a quarter of those were measured as diffusivities, which we multiplied by our own heat capacities. For 19 oxide and nitride films the median was 0.8 too, but that range was 0.5 to 1.6, and it predicted the changes between one laboratory's films no better than assuming none. In–Zn and In–Ga–Zn oxides read 0.45 to 0.75, and no oxide of Hf or Zr could be checked. Other temperatures are nearly unchecked, and the cold values can be much lower still, as Si₃N₄'s was at 100 K.", "numerical_tests": "In tests on three to fourteen oxide cells each, other k-points, a higher cutoff or HSE06 moved the value at 300 K by under 2%. Twice the atoms moved Al₂O₃'s by 2%, and SiO₂'s by −1 ± 8%. VASP's force constants, with our own sum, agreed within 3% in two cells.", "at_300_k_w_per_m_k": 1.02, "its_standard_error_over_the_cells": 0.02, "by_cell_at_300_k_w_per_m_k": {"1": 1.03, "2": 1.01, "3": 1.03, "4": 1.07, "5": 1.03, "6": 0.923}, "thermal_diffusivity_at_300_k_mm2_per_s": 0.452, "by_temperature_w_per_m_k": {"100 K": 0.443, "150 K": 0.656, "200 K": 0.815, "250 K": 0.93, "300 K": 1.02, "400 K": 1.13, "500 K": 1.19, "600 K": 1.23}}, "minimum_thermal_conductivity": {"method": "Cahill and Pohl's formula, for comparison, with the speeds of sound from Voigt's averages of VASP's r²SCAN+rVV10 elastic constants. For those a learned potential proposed how the ions follow a strain.", "known_error": "For about 75 oxides and nitrides, the value at 300 K was a median 1.0 times the measured one, and 0.7 to 1.6 for eight in ten. Such cells' Young's moduli average about a fifth under the measured ones, so the speeds are probably a tenth low.", "longitudinal_and_transverse_speeds_km_per_s": [6.51, 3.61], "at_300_k_w_per_m_k": 1.2, "at_high_temperature_w_per_m_k": 1.4}, "thermodynamics": {"method": "Our harmonic sums over the same r²SCAN+rVV10 modes of our DFT code, at constant volume.", "known_error": "They weren't checked against measurements. They leave out anharmonicity, expansion, the glass transition and the configurational entropy.", "heat_capacity_j_per_g_k": {"100 K": 0.213, "150 K": 0.351, "200 K": 0.468, "250 K": 0.562, "300 K": 0.637, "400 K": 0.742, "500 K": 0.808, "600 K": 0.85}, "vibrational_entropy_at_300_k_j_per_k_and_mole_of_atoms": 14.9, "zero_point_energy_mev_per_atom": 88.8}, "vibrations": {"method": "Our sums over the same harmonic r²SCAN+rVV10 modes and Allen–Feldman diffusivities of our DFT code, with the cells pooled. A participation ratio is 1 where all atoms share a mode's energy equally.", "known_error": "They weren't checked against measurements. In four cells of various glasses, VASP's wavenumbers agreed within about 5 cm⁻¹ (root mean square). So small a cell describes the lowest band poorly, and overstates a localised mode's participation ratio.", "columns": ["per cent of the modes", "their mean diffusivity in mm²/s", "per cent of the conductivity at 300 K", "their mean participation ratio at Γ", "per cent of the infrared intensity at Γ, by the Born charges of every cell"], "by_wavenumber_per_cm": {"0 to 100": [4.2, 0.896, 12.5, 0.27, 0.5], "100 to 200": [13.1, 0.592, 25.0, 0.38, 2.6], "200 to 300": [14.8, 0.487, 21.6, 0.46, 5.2], "300 to 400": [13.9, 0.419, 15.7, 0.46, 10.3], "400 to 500": [12.5, 0.377, 11.0, 0.43, 13.8], "500 to 600": [10.1, 0.319, 6.3, 0.36, 13.7], "600 to 700": [8.8, 0.27, 3.8, 0.31, 13.3], "700 to 800": [7.2, 0.249, 2.3, 0.24, 11.5], "800 to 900": [5.7, 0.176, 1.0, 0.14, 9.6], "900 to 1000": [4.5, 0.162, 0.6, 0.1, 8.1], "1000 to 1100": [3.4, 0.141, 0.3, 0.07, 7.0], "1100 to 1200": [1.5, 0.134, 0.1, 0.04, 3.8], "1200 to 1300": [0.2, 0.105, 0.0, 0.02, 0.6]}}, "dielectric_response": {"method": "Perturbation theory in r²SCAN+rVV10 by our DFT code, on a shifted 2×2×2 mesh, with the ions' part from the harmonic modes at Γ. One soft mode can dominate that part in a cell, so these are medians over every cell.", "known_error": "These weren't themselves checked against measurements. In 356 oxide cells both constants were a median 2% above those of a method in VASP, whose static constant erred by about 25% against measured oxides. That one was 1.6 to 1.8 times too high for five of nine films with much La or Zr, and only 0.4 to 0.6 of the four highest measured constants, those of Nb₂O₅, SrTa₂O₆, LaLuO₃ and a bismuth borate.", "electronic_dielectric_constant": 3.1, "static_dielectric_constant": 9.6, "mean_born_charges_e": {"Al": 2.87, "O": -1.95, "Si": 3.32, "Zr": 4.59}}, "run_times": ["r²SCAN+rVV10 relaxation, perturbation theory with a field and Allen–Feldman sums in our DFT code, 6 runs (96 to 104 atoms): 369 to 449 s each on 16 vCPUs (AMD EPYC)."]}